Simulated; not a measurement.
{"formula": "Sr2FeSnO6", "space_group": "P4/mmm", "property": "magnetocrystalline anisotropy and orbital moments", "method": {"name": "r²SCAN with spin–orbit coupling, by second variation with a local stand-in for r²SCAN's exchange–correlation kernel in the spins' response", "program": "dft", "known_error": "On 20 ferromagnetic metals in our tests, given their measured structures and orders, it had the measured easy direction for 15 and the anisotropy constant within a factor of two for 10, but another order can reverse its sign."}, "notes": ["The finest k-mesh has 3,456 points, with 78 empty bands and a smearing of 0.1 eV.", "An element's sites are numbered as they come in the structure.", "The remaining notes are on the crystal's structure and ground state.", "r²SCAN+U can choose the wrong magnetic order, or give one to a crystal that really has none."], "caution": "The crystal's structure or ground state is in some doubt; see the notes after the results.", "structure": {"cell": {"a": 5.595, "c": 3.982}, "sites": [["Sr", "2e", 0, 0.5, 0.5], ["Fe", "1a", 0, 0, 0], ["Sn", "1c", 0.5, 0.5, 0], ["O", "1b", 0, 0, 0.5], ["O", "1d", 0.5, 0.5, 0.5], ["O", "4j", 0.2433, 0.2433, 0]], "relaxed_in": "r²SCAN+U (U = 2.5 eV on Fe)", "starting_structure": "a calculated one from the Alexandria database"}, "values": {"anisotropy_constant_MJ_per_m3": null}, "ground_state": {"method": "r²SCAN+U", "program": "dft", "energy_above_hull_meV_per_atom": 60, "magnetic_order": "ferromagnetic"}, "notes_on_the_results": {"notes": ["None of the figures below is given as a value, since it is an oxide or a halide that comes out as a metal, which is often false and then spoils the anisotropy.", "Spin–orbit coupling is added to the collinear state by second variation. In r²SCAN the spin moments within atomic spheres are Fe 3.31, O1 0.08, O3 0.06 μB. This calculation leaves out the U, so its moments and gap differ from the ground state's. The net spin moment gives μ₀M = 0.37 T.", "The spins come out lying in the plane at right angles to c. Along c they cost 0.052 meV per magnetic atom more, so K = −0.067 MJ/m³, to within about 0.013 from the k-points and their smearing.", "Orbital moments within atomic spheres, in second variation, with the spins along c and then along a, and positive where parallel to the atom's spin: Fe 0.005 and 0.006; O1 −0.001 and 0.003 μB.", "The remaining notes are on the crystal's structure and ground state.", "Another structure of this formula, one from the Materials Project in space group Cmmm, lies 19 meV per atom below the crystal.", "The Fe ions lie on a symmetry axis and, by a rough count from the net moment, may have their d level partly filled, and no run started from a Jahn–Teller distortion that alternates from ion to ion. So r²SCAN+U could have missed a gap that needs such a distortion, or an order of the orbitals or charges.", "The crystal comes out as a metal with its U, which suits insulators: a U favours moments, and an order of charges or orbitals that would open a gap can be missed."]}, "run_times": {"this_property": ["r²SCAN single point with force-theorem magnetic anisotropy, 2 runs (10 atoms, 432 k-points, spin-polarised): 29 s and 87 s (3,456-point k-mesh for the non-self-consistent bands) on 16 vCPUs (AMD EPYC).", "pymatgen, Ewald sums of magnetic dipoles: 1 s on 4 vCPUs (AMD EPYC).", "Together these used 31 vCPU-minutes."]}}